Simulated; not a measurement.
{"formula": "Nb6RuPt", "space_group": "Pm-3", "property": "orbital make-up of the electronic states", "method": {"name": "r²SCAN, with Löwdin's projections of the states", "program": "our DFT code", "known_error": "In our tests on 61 crystals, our DFT code and VASP agreed within 0.05 eV on a centre and 1 point on a share nine times in ten, but another choice of orbitals often changes a share by 10 to 60% of itself, and typically moves a centre by 0.1 eV, or by 0.3 for an early metal's d and 0.7 for a metal's p."}, "notes": ["Our DFT code projects the states on free atoms' orbitals, made orthogonal by Löwdin's method, and our own script averages over energy, so counts and shares are approximate.", "A shell's centre is the mean energy of the middle 80% of its filled states, over all its element's atoms, and its marks are the means around their 10% and 90% points. Its count includes its share of the bonds, so a formally empty shell has one too.", "Energies are from the Fermi level, and states are counted down to −12 eV, or −17 for Nb 4d. A shell may have gaps between its marks, so its centre is a mean and needn't be a level. Weight in a distant band can pull a mark far out, and the centre too.", "Densities of states are of both spins, and are converged to about 5%, except beside narrow peaks and in dips. Those at the Fermi level are averaged over about 0.1 eV, so beside a steep edge they take in its tail.", "The rest of the states lies in shells that aren't named, such as most elements' outer s, or in no orbital, as between the atoms. Most metals' empty p shells aren't projected on, so their neighbours' counts and shares take in part of that weight.", "These states are calculated without spin–orbit coupling, which would split Pt 5d."], "structure": {"cell": {"a": 5.159}, "sites": [["Nb", "6f", 0.2476, 0, 0.5], ["Ru", "1a", 0, 0, 0], ["Pt", "1b", 0.5, 0.5, 0.5]], "relaxed_in": "r²SCAN", "starting_structure": "a calculated one, made by putting other elements into a structure from the Materials Project or the Crystallography Open Database and relaxing it with the learned potential PET-OMat"}, "values": {"filled_shells": {"Nb 4d": {"electrons_per_atom": 4.2, "centre_eV": -2.25, "lower_mark_eV": -4.6, "upper_mark_eV": -0.6}, "Ru 4d": {"electrons_per_atom": 7.2, "centre_eV": -2.69, "lower_mark_eV": -3.9, "upper_mark_eV": -1.0}, "Pt 5d": {"electrons_per_atom": 8.7, "centre_eV": -4.41, "lower_mark_eV": -5.1, "upper_mark_eV": -2.4}}, "states_at_the_fermi_level_per_eV_per_atom": 0.57, "mean_states_per_eV_per_atom_in_ranges_from_the_fermi_level": {"−1.5 to 0 eV": 0.99, "−0.3 to 0 eV": 0.62, "0 to 0.3 eV": 0.75, "0 to 1.5 eV": 0.92}, "shares_at_the_fermi_level_percent": {"Nb 4d": 78, "Pt 5d": 9, "Ru 4d": 5, "the rest": 8}, "states_at_the_fermi_level_per_eV_per_atom_of_its_element": {"Nb 4d": 0.59, "Ru 4d": 0.25, "Pt 5d": 0.4}}, "ground_state": {"method": "r²SCAN", "program": "our DFT code", "energy_above_hull_meV_per_atom": 0, "magnetic_order": "none"}, "notes_on_the_results": {"notes": ["Within 1.5 eV of the Fermi level the density of states, per eV and atom and averaged over about 0.1 eV, is highest (1.50) at −1.35 eV. It stays above half of that from −2.28 to −0.63 eV, which reaches beyond those 1.5 eV. Within 1.5 eV of the Fermi level it is lowest (0.55) at −0.05 eV."]}, "run_times": {"this_property": ["Our DFT code, r²SCAN single point with density of states (8 atoms, 7×7×7 k-mesh, 13×13×13 k-mesh for the density of states): 25 s on 4 vCPUs (AMD EPYC)."]}}